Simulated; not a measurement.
{"formula": "Na2CuV2O4F6·2H2O", "space_group": "P2_1/c", "property": "surface energy and band edges", "of": {"face": "(1 0 0)", "termination": "F, with Na at 0.14 Å beneath it as cut"}, "method": {"name": "r²SCAN on a slab, with HSE06 for the band edges that are marked so", "program": "dft", "known_error": "Magnets with a gap are untested, and on ten faces of other crystals ionisation energies were on average 0.8 eV too low in r²SCAN and 0.4 eV off in HSE06, and up to 1.7 and 1.1 too low."}, "notes": ["The slab was started in the crystal's magnetic order, and no other was tried at the face.", "The moments are sizes, for each element's outermost atoms, however deep those lie. Each is within a sphere whose radius is about 0.4 of its atom's shortest bond, so a change in that bond at the face changes the value by that alone.", "The cut breaks 22.4 Na–F (2.24 to 2.49 Å) and 7.5 V–F (2.19 Å) bonds per nm², for the two new faces together.", "The slab's atoms weren't shaken in DFT, so any distortion that orders the orbitals at the face may have been missed. In our tests with a U on six faces whose ions have a choice of orbitals, shaking lowered two surface energies, by 12 and 23%.", "The slab is bare and stoichiometric. A learned potential (PET-OMat) chose its cut and starting positions, from which r²SCAN relaxed it, with its middle held. A reconstruction may have been missed.", "The remaining notes are on the crystal's structure and ground state.", "r²SCAN can choose the wrong magnetic order, or give one to a crystal that really has none."], "caution": "The crystal's structure or ground state is in some doubt; see the notes after the results.", "structure": {"cell": {"a": 8.105, "b": 5.248, "c": 10.224, "beta": 88.71}, "sites": [["Na", "4e", 0.4498, 0.0427, 0.836], ["Cu", "2a", 0, 0, 0], ["V", "4e", 0.2881, 0.5478, 0.995], ["O", "4e", 0.0413, 0.5845, 0.6909], ["O", "4e", 0.1379, 0.1355, 0.5362], ["O", "4e", 0.2021, 0.6729, 0.4516], ["H", "4e", -0.0143, 0.567, 0.2575], ["H", "4e", 0.1594, 0.6116, 0.7026], ["F", "4e", 0.3285, 0.0739, 0.3259], ["F", "4e", 0.3351, 0.6617, 0.1654], ["F", "4e", 0.4676, 0.2181, 0.5385]], "relaxed_in": "r²SCAN", "starting_structure": "a calculated one from the Materials Project", "slab": {"atoms": 126, "thickness_A": 24.3, "surface_cell": {"a": 5.25, "b": 10.22, "gamma": 90.0}}}, "values": {"surface_energy_J_per_m2": 0.45, "ionisation_energy_eV": 6.53, "electron_affinity_eV": 5.24, "ionisation_energy_hse06_eV": 8.2, "electron_affinity_hse06_eV": 4.19, "gap_at_face_eV": 1.29, "tensile_surface_stress_averaged_over_directions_N_per_m": -0.2, "outer_atoms_move_out_from_slab_middle_A": {"F": 0.1}, "moment_within_spheres_of_topmost_atoms_μB": {"Cu": 0.71}, "their_moment_within_spheres_in_the_crystal_μB": {"Cu": 0.71}}, "ground_state": {"method": "r²SCAN", "program": "dft", "energy_above_hull_meV_per_atom": 0, "magnetic_order": "ferromagnetic", "kind_of_order_is_decided_in_this_method": false}, "notes_on_the_results": {"notes": ["The remaining notes are on the crystal's structure and ground state.", "The magnetic order is undecided, since the lowest states are too close to rank with confidence.", "Without a U, the gap in r²SCAN of a compound with moments on an open d shell can be several times too narrow."]}, "run_times": {"this_property": ["The learned potential PET-OMat, first guess at the structure, which DFT may not use (42 atoms): 9 s on 4 vCPUs (Intel Xeon).", "The learned potential PET-OMat, screening and relaxations of candidate slabs, 5 runs: from 10 s (at most 96 atoms) to 26 min (at most 200 atoms, 8 faces) on 16 vCPUs (AMD EPYC), summing to 49 min.", "r²SCAN relaxation in a fixed cell, 6 runs (spin-polarised, cell with vacuum): from 61 s (42 atoms, 8 k-points, 9 steps) to 8.4 min (252 atoms, 4 k-points, 14 steps) on 16 vCPUs, summing to 21 min.", "r²SCAN single point, 12 runs (spin-polarised): from 11 s (42 atoms, 24 k-points) to 6.7 min (168 atoms, 9 k-points, cell with vacuum) on 16 vCPUs, summing to 18 min.", "r²SCAN single point with band energies, 4 runs (spin-polarised): from 25 s (42 atoms, 18 k-points, bands at 1 k-point) to 9.1 min (252 atoms, 9 k-points, bands at 14 k-points, cell with vacuum) on 16 vCPUs, summing to 15 min.", "HSE06 single point with band energies (42 atoms, 18 k-points, bands at 3 k-points, spin-polarised): 79 s on 16 vCPUs (AMD EPYC).", "HSE06 single point, 3 runs (spin-polarised, cell with vacuum): from 77 s (42 atoms, 6 k-points) to 28 min (168 atoms, 4 k-points) on 16 vCPUs (AMD EPYC), summing to 32 min.", "Together these used 36 vCPU-hours.", "These runs were for 3 cuts of its faces together."]}}